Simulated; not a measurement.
{"formula": "Li2AgSbS4", "space_group": "I-4", "property": "lattice thermal conductivity", "of": {"temperature_K": 300}, "method": {"name": "the phonons' Boltzmann equation with three-phonon, four-phonon and isotope scattering, and wave-like tunnelling between branches, on forces from r²SCAN", "program": "The DFT code, phono3py 4.13 and FourPhonon 1.3, with our own scripts for the force constants", "known_error": "In our test of r²SCAN near 300 K on 44 crystals that are bonded in three dimensions, it lay typically 13% above single crystals' measured values and 50% above polycrystals', and one in ten was off by a factor of 2."}, "notes": ["The crystal is taken as perfectly ordered, and any mixing of its elements on one kind of site, as in a solid solution, would usually lower the conductivity, and greatly if their masses differ widely.", "The conductivity is a mean over directions, for the perfect lattice as it is at 0 K, whether or not that survives to this temperature.", "The force constants were fitted to the forces in 178 randomly displaced supercells, with Born charges found by perturbation theory with r²SCAN.", "The strongest bonds set the cubic forces' share, which says little of a loosely held atom.", "The carriers' medians are weighted by the heat that each mode carries, and that of the free path needn't be the product of the other two. These medians follow whichever modes still carry the heat, so more scattering can raise them.", "Branches are counted from the lowest at each wavevector.", "The phonons' mesh has 1,210 wavevectors, and a listed mode's share of the heat is that of all its equivalent wavevectors together. The modes nearest Γ also stand for the longer waves that the mesh misses, so their shares, and those of the lowest frequencies, depend on the mesh. The four-phonon rates are sampled at random, so the lifetime and share of a mode that is scattered mostly that way can be far off.", "Tunnelling between branches is in the conductivity, and is left out of the shares of the heat and of the medians.", "Wavevectors q are in the reciprocal axes of the conventional cell.", "The values leave out spin–orbit coupling.", "The remaining notes are on the crystal's structure and ground state.", "r²SCAN puts Cu's and Ag's filled d levels too high, so such a compound's gap is typically 0.6 to 1.1 eV too narrow, and can close."], "values": {"conductivity_W_per_m_K": 1.5, "conductivity_by_axis_W_per_m_K": {"a": 1.5, "b": 1.5, "c": 1.6}, "isotopically_pure_conductivity_W_per_m_K": 1.5, "conductivity_in_100_nm_grains_W_per_m_K": 0.91, "conductivity_by_axis_within_one_100_nm_grain_W_per_m_K": {"a": 0.93, "b": 0.93, "c": 0.86}, "frequency_below_which_heat_is_carried_in_100_nm_grains_cm-1": {"50%": 31, "90%": 124}, "percent_of_heat_by_the_lowest_three_branches_in_100_nm_grains": 71, "lattice_thermal_diffusivity_mm2_per_s": 0.93, "isochoric_heat_capacity_MJ_per_m3_K": 1.63, "heat_carriers": {"median_free_path_nm": 61, "median_speed_km_per_s": 1.8, "median_lifetime_ps": 30, "percent_of_heat_capacity_that_carries_half_the_heat": 0.27}, "frequency_below_which_heat_is_carried_cm-1": {"50%": 22, "90%": 73}, "percent_of_heat_by_frequency_cm-1": {"0 to 20": 46, "20 to 40": 35, "40 to 60": 3, "60 to 80": 7, "80 to 100": 1, "100 to 120": 1, "120 to 140": 1, "over 140": 5}, "percent_of_heat_by_branch": {"1": 32, "2": 33, "3": 17, "4": 4, "5": 5, "6": 1, "7 to 24": 7}, "modes_that_carry_the_most_heat": [{"branch": 2, "at": "q = (1/11, 0, 0)", "equivalent_wavevectors": 4, "frequency_cm-1": 12, "speed_km_per_s": 2.2, "lifetime_ps": 190, "percent_of_heat": 8.9}, {"branch": 3, "at": "q = (1/11, 0, 0)", "equivalent_wavevectors": 4, "frequency_cm-1": 19, "speed_km_per_s": 3.4, "lifetime_ps": 59, "percent_of_heat": 6.5}, {"branch": 1, "at": "q = (1/11, 0, 1/5)", "equivalent_wavevectors": 8, "frequency_cm-1": 12, "speed_km_per_s": 1.5, "lifetime_ps": 120, "percent_of_heat": 5.2}, {"branch": 1, "at": "q = (0, 0, 1/5)", "equivalent_wavevectors": 2, "frequency_cm-1": 14, "speed_km_per_s": 2.2, "lifetime_ps": 150, "percent_of_heat": 4.0}, {"branch": 2, "at": "q = (0, 0, 1/5)", "equivalent_wavevectors": 2, "frequency_cm-1": 14, "speed_km_per_s": 2.2, "lifetime_ps": 150, "percent_of_heat": 4.0}, {"branch": 1, "at": "q = (1/11, 0, 0)", "equivalent_wavevectors": 4, "frequency_cm-1": 10, "speed_km_per_s": 1.9, "lifetime_ps": 110, "percent_of_heat": 4.0}, {"branch": 2, "at": "q = (1/11, 0, 1/5)", "equivalent_wavevectors": 8, "frequency_cm-1": 20, "speed_km_per_s": 2.2, "lifetime_ps": 44, "percent_of_heat": 3.9}, {"branch": 2, "at": "q = (1/11, 1/11, 1/5)", "equivalent_wavevectors": 8, "frequency_cm-1": 17, "speed_km_per_s": 1.8, "lifetime_ps": 71, "percent_of_heat": 3.6}], "heat_capacity_weighted_anharmonic_linewidth_percent_of_frequency": 4.0, "that_linewidth_without_four_phonon_scattering_percent": 2.5, "cubic_forces_at_classical_thermal_displacements_percent_of_harmonic": 22, "four_phonon_percent_of_heat_carrying_phonons_scattering": 21, "tunnelling_percent_of_conductivity": 8}, "structure": {"cell": {"a": 5.679, "c": 11.249}, "sites": [["Li", "2a", 0, 0, 0], ["Li", "2c", 0, 0.5, 0.25], ["Ag", "2b", 0, 0, 0.5], ["Sb", "2d", 0, 0.5, 0.75], ["S", "8g", 0.2308, 0.2515, 0.8709]], "relaxed_in": "r²SCAN", "starting_structure": "a calculated one from the Alexandria database"}, "ground_state": {"method": "r²SCAN", "program": "dft", "energy_above_hull_meV_per_atom": 10, "magnetic_order": "none"}, "notes_on_the_results": {"notes": ["The conductivity would be 27% higher without four-phonon scattering, and unchanged in the relaxation-time approximation.", "Our own correction for the longest sound waves, which phono3py's mesh samples poorly, gives 18% of the conductivity.", "The grains' walls are taken to scatter every phonon. The conductivity in grains includes 0.12 W/(m K) of tunnelling, which was calculated again with the walls' scattering added to the modes' widths. The values by axis within one grain include tunnelling.", "Tunnelling isn't calculated again for the mean values without four-phonon scattering and with one isotope of each element, but is held at 0.12 W/(m K).", "By the fitted force constants, the lowest optical mode at Γ is 54 cm⁻¹, moving the atoms mostly perpendicular to c, with 55% of its kinetic energy on Ag, 23% on S and 19% on Sb; and the lowest mode of the waves that double the cell, at q = (1/2, 0, 1/2), is 38 cm⁻¹, with 60% of its kinetic energy on Ag, 20% on Sb and 19% on S. Under 40 cm⁻¹ the fit can be off by tens of cm⁻¹, and can hide a weak instability. A mode can be low because its atoms are heavy, so these shares needn't show which atom is held most loosely.", "A separate calculation of its harmonic spectrum, by frozen waves, found no imaginary mode at its own wavevectors."]}, "run_times": {"this_property": ["Drawing of randomly displaced supercells: 1 s on 4 vCPUs (AMD EPYC).", "r²SCAN single point, 66 runs: from 8 s (40 atoms, 9 k-points) to 20 s (40 atoms, 2×2×2 k-mesh) on 16 vCPUs (Intel Xeon), summing to 14 min.", "r²SCAN single point, 116 runs: from 13 s (24 atoms, 9 k-points) to 36 s (32 atoms, 12 k-points) on 4 vCPUs (Intel Xeon), summing to 46 min.", "r²SCAN DFPT permittivity and Born charges with their ground state (8 atoms, 75 k-points, further k-points of its own for the field's response): 13 s on 16 vCPUs (Intel Xeon).", "phono3py and FourPhonon, phonon Boltzmann transport with three-phonon scattering and randomly sampled four-phonon processes, after a fit of force constants to given forces (8 atoms, 1,210 three-phonon q-points): 2.1 min on 16 vCPUs (Intel Xeon).", "Together these used 7.5 vCPU-hours."]}}